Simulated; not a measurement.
{"formula": "InCl3", "space_group": "R-3", "property": "band gap", "method": {"name": "HSE06, without phonons or spin–orbit coupling, but for the values that name the coupling", "program": "dft"}, "notes": ["HSE06's band edges were sought on its k-mesh, at points where the ground state's bands lie at or near their edges, and where its own levels pointed to a narrower gap. So a place that symmetry doesn't fix is usually taken from those bands, and is only rough.", "Coordinates of k are in the reciprocal axes of the conventional cell."], "values": {"band_gap_eV": 5.04, "gap_type": "indirect, but nearly direct", "valence_top_at": "near k = (0.29, −0.12, 0.27)", "conduction_bottom_at": "Γ", "least_direct_gap_eV": 5.05, "least_direct_gap_at": "Γ", "band_gap_with_spin_orbit_eV": 5.03}, "structure": {"cell": {"a": 6.402, "c": 17.746}, "sites": [["In", "6c", 0, 0, 0.1664], ["Cl", "18f", 0.0008, 0.3511, 0.4189]], "relaxed_in": "r²SCAN+rVV10", "starting_structure": "a calculated one from the Open Quantum Materials Database"}, "ground_state": {"method": "r²SCAN+rVV10", "program": "dft", "energy_above_hull_meV_per_atom": 0, "band_gap_eV": 4.23, "magnetic_order": "none"}, "notes_on_the_results": {"notes": ["The gap with spin–orbit coupling is HSE06's, less the 0.01 eV that the coupling takes from the gap in r²SCAN on this structure."], "on_the_method": {"known_error": "In our tests on ten ionic halides to which it gave 4 to 6 eV, HSE06 was 1.1 to 2.6 eV narrower than the measured band gap."}}, "run_times": {"this_property": ["HSE06 single point with band energies (8 atoms, 3×3×3 k-mesh, bands at 7 k-points): 12 s on 16 vCPUs (AMD EPYC).", "r²SCAN single point, 2 runs (8 atoms): 9 s (4×4×4 k-mesh) and 12 s (6×6×6 k-mesh) on 4 vCPUs (Intel Xeon).", "r²SCAN single point with band energies, 3 runs (8 atoms, 4×4×4 k-mesh): from 9 s (bands at 15 k-points) to 15 s (bands at 56 k-points) on 4 vCPUs (Intel Xeon), summing to 39 s.", "r²SCAN+SOC single point with band energies (8 atoms, 4×4×4 k-mesh, with a search for the band edges over many further k-points): 6 s on 16 vCPUs (Intel Xeon).", "Together these used 8.8 vCPU-minutes.", "Of these, the runs added for a study of the band edges with spin–orbit coupling (methods run: r²SCAN, r²SCAN+SOC) used 5.6 vCPU-minutes.", "A calculation may also rest on runs that weren't added for it."]}}